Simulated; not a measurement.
{"formula": "K2Cu2PaS4", "space_group": "C2/m", "property": "magnetic ordering temperature, exchange couplings and magnons", "method": {"name": "r²SCAN fit to collinear orders' energies, with a classical Monte Carlo", "program": "The DFT code and UppASD 6.0.2", "known_error": "Our tests had too few crystals with such spins to give its error."}, "notes": ["The couplings are from the energies of collinear orders, with the relaxed crystal held. 14 runs were made, in cells of up to 36 atoms. The k-meshes have 24 to 64 points.", "The Curie–Weiss temperature is much rougher than an ordering temperature, and can have the wrong sign where couplings compete.", "With the same couplings, quantum spins S would have mean-field and Curie–Weiss temperatures (S + 1)/S times as large as these classical ones.", "The remaining notes are on the crystal's structure and ground state.", "Few compounds of Pa have been made, so a missing competing phase is likelier than usual.", "A partly filled 5f shell has several states in r²SCAN, and a calculation can end in one that is up to 0.1 eV per atom above the lowest, with another gap and another ranking of the magnetic orders.", "r²SCAN puts the filled 5f levels of protactinium too high and the empty ones too low, so the real gap may be much wider than r²SCAN's.", "The ground state's two gaps alone don't show whether spin–orbit coupling has inverted the bands.", "r²SCAN can choose the wrong magnetic order, or give one to a crystal that really has none."], "caution": "Some of these results are doubtful; see the notes after them.", "structure": {"cell": {"a": 14.376, "b": 3.881, "c": 7.659, "beta": 110.23}, "sites": [["K", "4i", 0.1343, 0, 0.5617], ["Cu", "4i", 0.3189, 0, 0.0152], ["Pa", "2a", 0, 0, 0], ["S", "4i", 0.2006, 0, 0.1726], ["S", "4i", 0.477, 0, 0.2368]], "relaxed_in": "r²SCAN", "starting_structure": "a calculated one from the Alexandria database"}, "values": {"neel_temperature_K": null}, "ground_state": {"method": "r²SCAN", "program": "dft", "energy_above_hull_meV_per_atom": 29, "magnetic_order": "antiferromagnetic"}, "notes_on_the_results": {"notes": ["Because of the f moments of Pa, none of the figures below is given as a value.", "They are fitted to E = −Σ J e·e over pairs of unit vectors, so a positive J favours parallel spins. There are 4 couplings, out to 7.8 Å, which take in those of longer bonds. Of the couplings, 1 is too small to tell from none, and taken as none. The fit misses the energies by 0.92 meV per spin, where those energies span 52 meV per spin. So large a misfit could hide weak couplings that matter, so the results are rough. The spins are Pa 1.0 μB, by the orders' net moments. Spin–orbit coupling is left out, and the functional describes the f moments of Pa badly, so what follows may be far from the truth.", "The chief couplings in meV, each with the first atom's number of such neighbours and how their spins lie: Pa–Pa +25.2 (2 at 3.88 Å, parallel), −0.8 (2 at 7.66 Å, opposed), +8.6 (2 at 7.76 Å, parallel).", "All of one atom's couplings add up to: Pa +69.3 meV. In such a sum each counts as positive where it favours this order. In the model, parallel spins lie 1.7 meV per spin above this order, with the structure held.", "In the model this order is stable against every small turn, so no spiral, canting or other order lies lower.", "In a classical Monte Carlo (UppASD) it orders at 49 K, against 268 K in mean field. Its couplings of over a twentieth of the strongest join the spins only into chains. The Monte Carlo's figure then rests on what little holds the order together, and on the shape of the sample that was simulated, so it isn't given as a value. Whether and where the real crystal orders would also depend on quantum fluctuations and on the anisotropy, which is left out. The Curie–Weiss temperature is +255 K for these classical spins.", "Magnons, by UppASD's linear spin-wave theory without anisotropy: their band is 210 meV wide, and long waves travel at 18 km/s in the fastest direction. The long waves' speed in the slowest direction couldn't be settled.", "The remaining notes are on the crystal's structure and ground state.", "The ground state's moments on protactinium are the spins alone, without the orbital moments that spin–orbit coupling brings. The real moments on protactinium, and their order, may be quite different, or they may vanish."]}, "run_times": {"this_property": ["r²SCAN single point, 14 runs (spin-polarised): from 11 s (18 atoms, 54 k-points) to 2.5 min (36 atoms, 30 k-points) on 16 vCPUs, summing to 10 min.", "UppASD, classical Heisenberg Monte Carlo temperature scan with the model's ground state and spin waves (2 spins and 6 couplings per cell, supercells of some thousands of spins): 35 s on 16 vCPUs (AMD EPYC).", "Together these used 2.9 vCPU-hours."]}}